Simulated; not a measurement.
{"formula": "Sc3GaTe2", "space_group": "C2/m", "property": "electric field gradients and quadrupole couplings", "method": {"name": "r²SCAN", "program": "dft", "known_error": "In our tests on 74 crystals, 83 quadrupole couplings of various elements lay typically 10% from the measured ones, and within 25% four times in five, though small ones can be far off."}, "notes": ["The gradients are for atoms at rest. Vzz is the tensor's principal value of largest size. A coupling is the size of eQVzz/h, for the isotope's tabulated quadrupole moment Q (Stone, IAEA, INDC(NDS)-0833, 2021). A site's number counts its element's sites in the structure's order.", "Spin–orbit coupling is left out, which can move the gradients at and beside Te. In our tests it moved some heavy elements' by next to nothing, and Bi's in Bi₂Se₃ by over half."], "caution": "Some of these results are doubtful; see the notes after them.", "values": {"sites": {"Sc1": {"Vzz_1e21_V_per_m2": 1.3, "asymmetry": 0.14, "isotope": "45Sc", "quadrupole_coupling_size_MHz": 6.91, "highest_NQR_line_MHz": 1.48}, "Sc2": {"Vzz_1e21_V_per_m2": 1.35, "asymmetry": 0.28, "isotope": "45Sc", "quadrupole_coupling_size_MHz": 7.16, "highest_NQR_line_MHz": 1.52}, "Ga": {"Vzz_1e21_V_per_m2": -0.94, "asymmetry": 0.18, "Vzz_axis": "at 57° to its shortest bond (to Sc)", "isotope": "69Ga", "quadrupole_coupling_size_MHz": 3.89, "highest_NQR_line_MHz": 1.95}, "Te1": {"Vzz_1e21_V_per_m2": -1.07, "asymmetry": 0.16}, "Te2": {"Vzz_1e21_V_per_m2": -5.39, "asymmetry": 0.1}, "Te3": {"Vzz_1e21_V_per_m2": 2.56, "asymmetry": 0.79}}}, "structure": {"cell": {"a": 7.053, "b": 12.223, "c": 7.164, "beta": 109.22}, "sites": [["Sc", "4i", 0.2794, 0, 0.7776], ["Sc", "8j", 0.2474, 0.3235, 0.7733], ["Ga", "4g", 0, 0.3322, 0], ["Te", "2a", 0, 0, 0], ["Te", "2d", 0, 0.5, 0.5], ["Te", "4h", 0, 0.1606, 0.5]], "relaxed_in": "r²SCAN", "starting_structure": "a calculated one from the Alexandria database"}, "ground_state": {"method": "r²SCAN", "program": "dft", "energy_above_hull_meV_per_atom": 48, "magnetic_order": "none"}, "notes_on_the_results": {"notes": ["At Ga, a coarser mesh of k-points changes the gradient by 6%.", "By Löwdin's projections, Ga's p orbital along the axis of Vzz holds 1.02 electrons, and the two across it 0.97 each on average. These counts move charge from anions to cations, so they compare only between sites with like neighbours, and to about 0.03 electron. In our tests an imbalance of under 0.2 electron followed the gradient poorly.", "At Sc1, Sc2, Te1, Te2 and Te3, a coarser mesh of k-points may change the gradient by up to a quarter, or by 0.04 × 10²¹ V/m² where it is small."]}, "run_times": {"this_property": ["r²SCAN single point with electric field gradients, 2 runs (12 atoms): 8 s (288 k-points) and 15 s (9×9×9 k-mesh) on 16 vCPUs (AMD EPYC).", "r²SCAN single point (12 atoms, 288 k-points): 23 s on 16 vCPUs (Intel Xeon).", "Together these used 12 vCPU-minutes."]}}